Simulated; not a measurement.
{"film": "amorphous In–Ga–Zn oxide (In:Ga:Zn = 5:1:6)", "defect": "one added H", "method": "Plane-wave PAW DFT in VASP 6.6.1, with the potentials In_d, Ga_d_GW, Zn, O and H, at 450 eV, in a periodic amorphous cell of about 72 metal atoms, made self-consistent at the one k-point (¼, ¼, ¼). Each run begins with a rough one in PBEsol, which in a charged cell gives a BRMIX warning, as it starts from neutral atoms. Every run is a single point at a structure that r²SCAN relaxed in our DFT code, in a cell that a learned potential had quenched. A defect's structure is a minimum from a search about one site. It needn't be the lowest there, nor its charge the stable one. The cell has one defect for about 100 O, and a uniform background cancels any charge. Its O are matched to the perfect film's by the least movement, which also names any vacant site, and a distance from the defect is from the nearest of that site and its H. r²SCAN and LAK are meta-GGAs, and HSE06 is a screened hybrid. A quadrupole coupling, as NMR sees it, is C_Q = eQV_zz/h, where V_zz is the largest principal value in size of the electric field gradient at the nucleus, with the atoms at rest and no spin. η is that tensor's asymmetry, from 0 to 1, and near 1 the sign of C_Q means little. Q is 2.85783 for ²H, −25.58 for ¹⁷O, 772 for ¹¹⁵In, 107 for ⁷¹Ga and 122 for ⁶⁷Zn, in mb (Pyykkö, Mol. Phys. 116, 1328, 2018), the last good to 8%. The cores are frozen, so their polarisation is left out. The atoms described are any H, any hydroxyl's O, the nearest metal to any H on metal and, where electrons are trapped, the nearby metal or pair of metals whose spheres gain most s electrons in r²SCAN. Beside an H, those must also match the metals that hold the electrons in our DFT code. If that leaves no O or no metal, the most changed one is added, which is that within 4 Å whose 1s level the defect moves most, up or down. In, Ga and Zn count as bonded to O within 2.65, 2.35 and 2.5 Å, and to H within 2.45, 2.2 and 2.25, and H to O within 1.3.", "film's_making": "The film is modelled by 7 cubic, periodic and stoichiometric cells of 162 atoms, with no surface and no hydrogen of their own. A learned potential cooled each from a melt, at 10 K/ps from 1,900 to 700 K, at no pressure. 1 more of this film's cells was dropped for beginning to crystallise. r²SCAN relaxed the cells to zero pressure, though a cube keeps a shear stress of about 1 GPa, and aged them: it put a vacancy (neutral, and +2) or a proton at each O, or a hydride beside each metal atom, relaxed, undid that and relaxed again, and kept any form that was over 0.04 eV lower with no O–O or metal–metal bond. A wider search can still find lower ones. A sputtered or ALD film isn't made so, and its structure may differ.", "known_errors": "Against PySCF's r²SCAN with all electrons in 11 small molecules, the gradients at In, Ga and Zn were on average 10 to 12% too small with the usual potentials, and 2 to 4% with semicore ones, which free the next s and p shells. With either they were about 4% too small at O, and 3% too large at H. In four cells of amorphous InGaZnO₄, semicore potentials raised In's by 10%, Ga's by 9% and Zn's by 4%. No value here is corrected for that. In five defects' cells with the usual potentials, a cutoff of 600 eV or four k-points moved an element's in r²SCAN by under 1% on average. No larger cell was tried, and no second code has repeated a film.", "lab_check": "Against seven measured couplings of Zn, Ga and O in crystalline oxides and hydroxides, r²SCAN's median miss was 20%, which misses our bar of 15%, LAK's 20% and HSE06's 18%. r²SCAN's were 20 to 26% too small at three Ga, 43% at the one Zn, and up to 17% too large at three O. With semicore potentials, which we tried afterwards, its median miss was 18%. We found none at In or H, or in a film.", "series": "Quadrupole couplings: added H atoms in amorphous In–Ga–Zn oxide (In:Ga:Zn = 5:1:6)", "cell": {"name": "cell 7, site 101", "atoms_with_no_defect": "In30 Ga6 Zn36 O90", "side_Å": 12.73, "film's_density_g/cm³": 6.14}, "charge": "−1", "hydrogen_is": "a hydroxyl", "atoms_within_4_Å_of_the_defect_or_described_below,_by_their_numbers_in_this_cell,_xyz_in_Å": "H 162: 0.00 0.00 0.00; O 153: 0.93 -0.13 -0.30; O 72: -1.77 -0.36 0.04; Ga 33: -1.78 0.83 -1.34; In 19: 1.06 -2.14 0.83; Ga 31: 0.61 -1.16 -2.17; Zn 45: 0.57 0.72 2.41; Zn 40: 2.36 1.12 0.22; O 97: -0.05 -2.50 -0.98; O 128: -0.73 0.02 -2.63; O 101: 0.10 -1.15 2.52; O 127: -1.14 1.61 2.09; O 158: -1.08 2.50 -0.99; Zn 53: -2.63 0.50 1.52; In 10: -2.22 -2.43 -0.66; Zn 69: -1.08 3.14 0.99; O 133: 2.00 2.15 1.88; O 149: 2.45 -1.32 -2.36; O 156: 2.53 2.55 -1.07; O 141: -2.54 -2.74 1.39; Zn 49: 2.75 -1.44 2.71", "about_this_form": ["In r²SCAN this form's highest filled level lies over the conduction edge or within 0.3 eV of it, so in a larger cell the band may take its electrons.", "Its H is bonded as at charge +1, and metals nearby trap the two further electrons. Except in Ga-rich films with no In, such forms nearly always lie over their site's form at +1 in HSE06, even with the Fermi level at the conduction edge.", "The film doesn't go back once this defect is undone, so its changes include a lasting rearrangement."], "nuclei": [{"nucleus": "²H of atom 162", "is": "a hydroxyl's H", "neighbours_(and_how_many_O_each_metal_has)": "nearest O at 0.991 and 1.80 Å; its O has Zn at 1.96 Å (4 O), Ga at 2.15 Å (5 O), In at 2.31 Å (5 O)", "C_Q_MHz": {"r²SCAN": 0.218, "LAK": 0.216, "HSE06": 0.22}, "η": {"r²SCAN": 0.04, "LAK": 0.04, "HSE06": 0.04}}, {"nucleus": "¹⁷O of atom 153", "is": "a hydroxyl's O", "neighbours_(and_how_many_O_each_metal_has)": "Zn at 1.96 Å (4 O), Ga at 2.15 Å (5 O), In at 2.31 Å (5 O); H at 0.991 Å", "from_the_defect_Å": 0.99, "in_the_perfect_film": "Zn at 1.96 Å (4 O), Zn at 1.98 Å (4 O), Zn at 2.03 Å (5 O), In at 2.14 Å (5 O)", "moved_from_there_Å": 1.71, "in_the_perfect_film_in_r²SCAN": {"C_Q_MHz": 2.65, "η": 0.48}, "C_Q_MHz": {"r²SCAN": -5.04, "LAK": -5.4, "HSE06": -5.12}, "η": {"r²SCAN": 0.55, "LAK": 0.49, "HSE06": 0.62}}, {"nucleus": "⁶⁷Zn of atom 49", "is": "a metal with a share of the trapped electrons", "neighbours": "O at 1.93, 2.01 and 2.09 Å; nearest metal In at 2.62 Å", "from_the_defect_Å": 4.12, "in_the_perfect_film": "O at 1.98, 1.99, 2.00 and 2.05 Å; nearest metal Zn at 2.98 Å", "moved_from_there_Å": 0.14, "s_electrons_gained_in_r²SCAN": 0.1, "in_the_perfect_film_in_r²SCAN": {"C_Q_MHz": 13.7, "η": 0.92}, "C_Q_MHz": {"r²SCAN": -15.3, "LAK": -16.0, "HSE06": -16.4}, "η": {"r²SCAN": 0.96, "LAK": 0.95, "HSE06": 0.95}}, {"nucleus": "¹¹⁵In of atom 19", "is": "a metal with a share of the trapped electrons", "neighbours": "O at 2.15, 2.18, 2.20, 2.27 and 2.31 Å; nearest metal Zn at 2.62 Å", "from_the_defect_Å": 2.53, "in_the_perfect_film": "O at 2.09, 2.10, 2.14, 2.14 and 2.26 Å; nearest metal Zn at 2.94 Å", "moved_from_there_Å": 1.05, "s_electrons_gained_in_r²SCAN": 0.08, "in_the_perfect_film_in_r²SCAN": {"C_Q_MHz": 255, "η": 0.96}, "C_Q_MHz": {"r²SCAN": -166, "LAK": -173, "HSE06": -176}, "η": {"r²SCAN": 0.51, "LAK": 0.42, "HSE06": 0.44}}], "other_atoms_within_4_Å": {"columns": "the atom (and its neighbours), its distance from the defect in Å, C_Q in MHz in the perfect film in r²SCAN, the same here in r²SCAN, LAK and HSE06, and η here in r²SCAN", "rows": ["O 72 (InGaZn, was In2GaZn) 1.80 3.20 3.38 3.19 3.53 0.14", "Ga 33 (4 O) 2.38 13.7 15.1 15.0 15.5 0.62", "Ga 31 (5 O, was 4 O) 2.53 -16.7 -18.3 -18.5 -19.0 0.63", "Zn 45 (4 O, was 5 O) 2.58 -14.8 14.1 14.2 14.2 0.89", "Zn 40 (4 O) 2.62 25.4 -5.3 -5.3 -5.6 0.66", "O 97 (In3Ga) 2.69 3.57 1.92 1.84 1.95 0.56", "O 128 (Ga2Zn) 2.73 5.42 5.17 4.81 5.36 0.84", "O 101 (In2Zn, was In2Zn2) 2.78 -2.47 4.91 4.56 5.10 0.87", "O 127 (Zn4) 2.87 1.70 1.55 1.48 1.63 0.30", "O 158 (In2GaZn) 2.90 -1.91 -1.75 -1.59 -1.89 0.57", "Zn 53 (4 O) 3.08 22.3 19.7 20.1 20.1 0.95", "In 10 (5 O, was 6 O) 3.36 219 182 181 190 0.41", "Zn 69 (5 O) 3.46 -29.6 -26.0 -26.5 -27.3 0.37", "O 133 (InZn3) 3.49 -3.54 -4.60 -4.37 -4.82 0.77", "O 149 (In2Ga) 3.65 -5.55 -5.21 -4.92 -5.46 0.72", "O 156 (In2Zn2) 3.75 3.58 3.67 3.46 3.89 0.22", "O 141 (In2Zn2) 3.99 3.25 3.56 3.33 3.76 0.45"]}, "run_times": ["r²SCAN ground state, with core levels and field gradients, in VASP, 2 runs (162 to 163 atoms): 623 to 650 s each on 16 vCPUs (AMD EPYC, Intel Xeon).", "LAK ground state, with core levels and field gradients, in VASP (163 atoms): 443 s on 16 vCPUs (AMD EPYC).", "HSE06 ground state, with core levels and field gradients, in VASP (163 atoms): 2,206 s on 16 vCPUs (AMD EPYC)."]}